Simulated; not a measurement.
{"subject": "A step of wet etching: the Si–O bond of Si(OH)–O at a corner of the cage Si₄O₆, whose other corners bear H, attacked in water by F⁻, with 3 further water molecules", "context": "The cluster is a free molecule that stands for one site of SiO₂, with no lattice to hold it. The etchant is met in ammonium fluoride and buffered HF. Clusters and etchants are crossed systematically, so this needn't be a workable etch, and one step's rate isn't a film's etch rate.", "cluster_smiles": "O[Si:1]12O[SiH]3O[SiH](O[SiH](O3)[O:2]1)O2", "etchant_smiles": "[F-:3]", "numbered_atoms": "1 is the centre, 2 leaves it, and 3 or an atom like it attacks. Protons on N, O, S and halogens are free to move, so the names are of the starting forms.", "total_charge": -1, "method": {"search": "A learned potential (OrbMol-v2), with a correction for the solvent that we fitted to DFT, searched at random for the complexes, intermediates and saddles, with protons passing directly or by way of the other molecules. It kept only paths on which the named etchant breaks the named bond, though a water may bind the centre too, and which leave the cluster's other bonds whole. So an attack by another of the molecules, on another bond or on a capping group may be faster. Most of that search ran on a quicker network that we taught to copy the potential, which then refined the lowest. All structures are closed shells, so no path by way of radicals, or of the solid's own electrons and holes, was searched.", "structures_and_vibrations": "B3LYP-D4 in PySCF, in a C-PCM continuum of water with SMD's radii (but at least 2 Å for metals), then converged the lowest candidates, followed each saddle downhill to both its ends by relaxations in short steps, and gave the vibrations, by differences of its forces. Its basis is def2-SVP on H to F, and def2-TZVP on heavier atoms without the main groups' f functions, with diffuse functions on N, chalcogens and halogens. Every structure, vibration and energy here is from DFT or beyond. ", "energies": "Final energies are single points by PySCF, in the def2-TZVPD basis with density fitting, in SMD's continuum of water at 25 °C, with SMD18's radii for Br and I and at least 2 Å for each metal. Elements past Kr have def2's scalar-relativistic core potentials, and there is no other relativity, no spin–orbit coupling and no counterpoise correction. The second continuum is C-PCM, with 1.2 times the van der Waals radii (1.32 Å for H, and at least 2.4 Å for metals) and no surface tensions. The values in a vacuum are on the same structures. There most ions with two or more negative charges don't bind their last electrons, which only the basis holds in. CCSD(T) is a composite estimate of its basis limit in a vacuum, with ωB97M-V's solvation energy added: Hartree–Fock in quadruple zeta, MP2's correlation extrapolated from triple and quadruple zeta (both by PySCF), and Psi4's DLPNO-CCSD(T) less its local MP2 in triple zeta, with its normal cut-offs, but for a tight one on pairs and looser ones on triples. The bases are jun-cc-pV(n+d)Z for H, B to F and Al to Cl, cc-pwCVnZ for the d block, and aug-cc-pwCVnZ less its highest diffuse shell for the heavier p block, with core potentials from Cu on. The d block's outer cores and the heavier p block's d shells are correlated, and other cores are frozen. On 14 small reactions of ours, the local approximation was 0.014 eV (0.6% of their mean size) from canonical CCSD(T) on average, and at most 0.04 eV (3%), and bound every complex a little too weakly.", "charges_and_bond_orders": "Charges, Wiberg's bond orders (both in intrinsic atomic orbitals) and frontier levels are ωB97M-V's in SMD. Atoms are numbered by their lines in that point's own structure, and angles are in degrees.", "free_energies": "A free energy adds to each method's energy the zero-point and thermal terms of a rigid rotor and harmonic oscillator, with Grimme's free-rotor entropy for soft modes, at 1 mol/L. Each state is the lowest arrangement that was found for it, with no symmetry number or entropy of conformers, so values are for one bond. Changes of conformer and of hydrogen bonds, the moves of protons away from an intermediate's centre or within the reactants' and products' complexes, and a metal's uptake of water are all taken to be fast.", "barriers_and_rates": "The barrier is the largest rise in free energy along the path, from the separate reactants, their complex, or any intermediate that is reached before that rise's top. B3LYP-D4, with estimated thermal terms, judges which minima off the path are so reached. But where such a minimum seemed deep enough to raise the barrier, and its way in lay within about 30 kJ/mol of that top, ωB97M-V at 25 °C settles it for all methods. Every method's barrier is along the path that is lowest by ωB97M-V, which needn't be its own lowest. Rates are Eyring's, with no tunnelling or recrossing. The continuum is that of pure water at 25 °C at every temperature, which is a rough stand-in for a hot or concentrated bath, and its own entropy is counted in the energy. Bringing molecules together costs a gas's entropy here, so a barrier from the separate reactants probably grows too fast with temperature, by roughly 15 kJ/mol in 100 K, and these rates give no reliable activation energy."}, "known_errors": "These calculations missed their check against measurements, in every method. On 31 measured rates of molecules in water, ωB97M-V's barriers are 13 kJ/mol (17%) off on average, which is over a hundredfold in rate. It orders 49 of 53 clearly different pairs of molecules' rates rightly, but its differences are about as far off as the measured ones are large. Against 19 etch rates of Si, Ge and their compounds, each taken as one site's barrier, it's 27 kJ/mol (30%) off, and orders only 16 of 21 clear pairs rightly, so it doesn't predict selectivities. Its 22 activation energies are 30 kJ/mol (51%) too low on average. No molecule tested an oxidation, fluoride's attack on Si, or any bond of Si or Ge but Si–O, and nothing tested HfO₂, ZrO₂, a low-k film or any III–V compound but AlN. For Si–O bonds, ωB97M-V's barriers are 13 kJ/mol (19%) too high on average for four methylsiloxanes with H₃O⁺ and OH⁻, but 30 (30%) too low against six etch rates of silica. In our own tests, three new searches in place of the one, with an earlier and less thorough way of following them up, moved 102 barriers by 4 kJ/mol (6%) on average, 13 of them by over 10, and by at most 26. Converging and vibrating the structures again in a triple-zeta basis on every atom moved 21 smaller cases' barriers by 1.2 kJ/mol (1.4%) on average, and by at most 4. The forces leave out the grid's response. Adding it, on a finer grid, moved 34 structures' free energies by 0.3 kJ/mol on average (0.4% of a typical barrier), and by at most 3.", "separate_reactants": {"about": "The zero of every level is the cluster alone at 1 mol/L, and the etchant together with its waters at 1 mol/L, each in the continuum.", "cluster": {"centre": "Si2", "centre's_charge": 1.95, "centre's_neighbours": [{"atoms": "Si2–O10", "group": "O(Si), which leaves", "length_ang": 1.654, "bond_order": 0.69, "charge": -1.02, "hydrogen_bonds_accepted": 0}, {"atoms": "Si2–O1", "group": "OH", "length_ang": 1.6, "bond_order": 0.84, "charge": -0.88, "hydrogen_bonds_accepted": 0, "angle_from_the_leaving_atom": 115}, {"atoms": "Si2–O3", "group": "O(Si)", "length_ang": 1.649, "bond_order": 0.7, "charge": -1.01, "hydrogen_bonds_accepted": 0, "angle_from_the_leaving_atom": 105}, {"atoms": "Si2–O11", "group": "O(Si)", "length_ang": 1.654, "bond_order": 0.69, "charge": -1.02, "hydrogen_bonds_accepted": 0, "angle_from_the_leaving_atom": 105}], "highest_filled_eV": -12.014, "lowest_empty_eV": 0.717}, "etchant_with_its_waters": {"molecules": "F⁻ + 3 H₂O", "highest_filled_eV": -11.043, "imaginary_modes_counted_as_real_per_cm": ["44i"]}}, "mechanism": "associative: the centre takes a new group, and the bond breaks afterwards", "lowest_path_found": [{"point": "the reactants' complex", "molecules": "Si₄H₄O₇ + F⁻ + 3 H₂O", "free_energy_at_25_C_kJ_per_mol": {"ωB97M-V": 12.9, "PBE0-D3(BJ)": 8.4, "r²SCAN-D4": 4.3, "LC-ωPBE-D3(BJ)": 15.3, "ωB97M-V in C-PCM": 10.2}, "energy_without_thermal_terms_by_ωB97M-V_kJ_per_mol": -58.4, "centre": "Si2", "centre's_charge": 1.92, "centre's_neighbours": [{"atoms": "Si2–O10", "group": "O(Si), which leaves", "length_ang": 1.669, "bond_order": 0.66, "charge": -1.01, "hydrogen_bonds_accepted": 1}, {"atoms": "Si2–O1", "group": "OH", "length_ang": 1.58, "bond_order": 0.92, "charge": -0.94, "hydrogen_bonds_accepted": 0, "angle_from_the_leaving_atom": 115}, {"atoms": "Si2–O3", "group": "O(Si)", "length_ang": 1.662, "bond_order": 0.67, "charge": -1.02, "hydrogen_bonds_accepted": 0, "angle_from_the_leaving_atom": 104}, {"atoms": "Si2–O11", "group": "O(Si)", "length_ang": 1.657, "bond_order": 0.69, "charge": -1.01, "hydrogen_bonds_accepted": 0, "angle_from_the_leaving_atom": 104}]}, {"point": "saddle 1", "what": "Between the two ends of its descents, Si2–F12 forms.", "unstable_mode_per_cm": "157i", "that_mode_mostly_changes": ["Si2–F12"], "free_energy_at_25_C_kJ_per_mol": {"ωB97M-V": 31.3, "PBE0-D3(BJ)": 38.1, "r²SCAN-D4": 27.8, "LC-ωPBE-D3(BJ)": 39.9, "ωB97M-V in C-PCM": 30.0}, "energy_without_thermal_terms_by_ωB97M-V_kJ_per_mol": -41.7, "centre": "Si2", "centre's_charge": 1.91, "centre's_neighbours": [{"atoms": "Si2–O10", "group": "O(Si), which leaves", "length_ang": 1.66, "bond_order": 0.68, "charge": -1.01, "hydrogen_bonds_accepted": 0}, {"atoms": "Si2–O1", "group": "OH", "length_ang": 1.617, "bond_order": 0.82, "charge": -0.89, "hydrogen_bonds_accepted": 0, "angle_from_the_leaving_atom": 121}, {"atoms": "Si2–O3", "group": "O(Si)", "length_ang": 1.66, "bond_order": 0.68, "charge": -1.01, "hydrogen_bonds_accepted": 0, "angle_from_the_leaving_atom": 107}, {"atoms": "Si2–O11", "group": "O(Si)", "length_ang": 1.686, "bond_order": 0.64, "charge": -1.02, "hydrogen_bonds_accepted": 0, "angle_from_the_leaving_atom": 101}, {"atoms": "Si2–F12", "group": "F", "length_ang": 2.416, "bond_order": 0.14, "charge": -0.68, "hydrogen_bonds_accepted": 2, "angle_from_the_leaving_atom": 81}]}, {"point": "intermediate 1", "what": "an adduct", "molecules": "Si₄H₄O₇F⁻ + 3 H₂O", "free_energy_at_25_C_kJ_per_mol": {"ωB97M-V": -1.6, "PBE0-D3(BJ)": 3.3, "r²SCAN-D4": -4.5, "LC-ωPBE-D3(BJ)": 6.3, "ωB97M-V in C-PCM": -3.8}, "energy_without_thermal_terms_by_ωB97M-V_kJ_per_mol": -81.1, "centre": "Si2", "centre's_charge": 1.9, "centre's_neighbours": [{"atoms": "Si2–O10", "group": "O(Si), which leaves", "length_ang": 1.711, "bond_order": 0.61, "charge": -1.01, "hydrogen_bonds_accepted": 1}, {"atoms": "Si2–O1", "group": "OH", "length_ang": 1.674, "bond_order": 0.72, "charge": -0.86, "hydrogen_bonds_accepted": 1, "angle_from_the_leaving_atom": 126}, {"atoms": "Si2–O3", "group": "O(Si)", "length_ang": 1.835, "bond_order": 0.49, "charge": -1.03, "hydrogen_bonds_accepted": 1, "angle_from_the_leaving_atom": 91}, {"atoms": "Si2–O11", "group": "O(Si)", "length_ang": 1.691, "bond_order": 0.65, "charge": -1.02, "hydrogen_bonds_accepted": 0, "angle_from_the_leaving_atom": 109}, {"atoms": "Si2–F12", "group": "F", "length_ang": 1.692, "bond_order": 0.51, "charge": -0.64, "hydrogen_bonds_accepted": 0, "angle_from_the_leaving_atom": 91}]}, {"point": "saddle 2", "what": "Between the two ends of its descents, Si2–O10 breaks.", "unstable_mode_per_cm": "168i", "that_mode_mostly_changes": ["Si2–O10"], "free_energy_at_25_C_kJ_per_mol": {"ωB97M-V": 4.1, "PBE0-D3(BJ)": 8.2, "r²SCAN-D4": -1.9, "LC-ωPBE-D3(BJ)": 13.0, "ωB97M-V in C-PCM": 4.4}, "energy_without_thermal_terms_by_ωB97M-V_kJ_per_mol": -69.4, "centre": "Si2", "centre's_charge": 1.93, "centre's_neighbours": [{"atoms": "Si2–O10", "group": "O(Si), which leaves", "length_ang": 2.206, "bond_order": 0.26, "charge": -1.02, "hydrogen_bonds_accepted": 2}, {"atoms": "Si2–O1", "group": "OH", "length_ang": 1.635, "bond_order": 0.79, "charge": -0.88, "hydrogen_bonds_accepted": 0, "angle_from_the_leaving_atom": 82}, {"atoms": "Si2–O3", "group": "O(Si)", "length_ang": 1.662, "bond_order": 0.67, "charge": -1.02, "hydrogen_bonds_accepted": 0, "angle_from_the_leaving_atom": 86}, {"atoms": "Si2–O11", "group": "O(Si)", "length_ang": 1.663, "bond_order": 0.67, "charge": -1.02, "hydrogen_bonds_accepted": 0, "angle_from_the_leaving_atom": 86}, {"atoms": "Si2–F12", "group": "F", "length_ang": 1.655, "bond_order": 0.55, "charge": -0.62, "hydrogen_bonds_accepted": 0, "angle_from_the_leaving_atom": 175}], "other_imaginary_modes_counted_as_real_per_cm": ["14i"]}, {"point": "the products' complex", "molecules": "Si₄H₆O₈F⁻ + 2 H₂O", "free_energy_at_25_C_kJ_per_mol": {"ωB97M-V": -56.4, "PBE0-D3(BJ)": -54.8, "r²SCAN-D4": -66.2, "LC-ωPBE-D3(BJ)": -48.6, "ωB97M-V in C-PCM": -60.5}, "energy_without_thermal_terms_by_ωB97M-V_kJ_per_mol": -136.1, "centre": "Si2", "centre's_charge": 1.9, "centre's_neighbours": [{"atoms": "Si2–O10", "group": "OH(Si), which leaves", "length_ang": 4.662, "bond_order": 0, "charge": -0.94, "hydrogen_bonds_accepted": 0}, {"atoms": "Si2–O1", "group": "OH", "length_ang": 1.69, "bond_order": 0.67, "charge": -0.88, "hydrogen_bonds_accepted": 1}, {"atoms": "Si2–O3", "group": "O(Si)", "length_ang": 1.79, "bond_order": 0.53, "charge": -1.04, "hydrogen_bonds_accepted": 0}, {"atoms": "Si2–O11", "group": "O(Si)", "length_ang": 1.685, "bond_order": 0.64, "charge": -1.02, "hydrogen_bonds_accepted": 0}, {"atoms": "Si2–F12", "group": "F", "length_ang": 1.732, "bond_order": 0.46, "charge": -0.63, "hydrogen_bonds_accepted": 1}, {"atoms": "Si2–O13", "group": "OH", "length_ang": 1.67, "bond_order": 0.72, "charge": -0.92, "hydrogen_bonds_accepted": 0}]}], "barrier": {"at_25_C_kJ_per_mol": {"ωB97M-V": 31.3, "PBE0-D3(BJ)": 38.1, "r²SCAN-D4": 27.8, "LC-ωPBE-D3(BJ)": 39.9, "ωB97M-V in C-PCM": 30.0}, "range_over_the_methods_kJ_per_mol": 12.1, "that_range_as_percent_of_ωB97M-V's_barrier": 39, "by_ωB97M-V_it_runs": "from the separate reactants to saddle 1", "its_parts_by_ωB97M-V_kJ_per_mol": {"energy_in_a_vacuum": -117.5, "the_continuum": 75.8, "zero_point_energy": 12.2, "thermal_enthalpy": -3.0, "minus_T_times_entropy": 63.8}, "the_same_rise_by_the_structures'_B3LYP-D4_kJ_per_mol": 31.6}, "rates": [{"celsius": 25, "barrier_by_ωB97M-V_kJ_per_mol": 31.3, "log10_of_the_rate_per_second_with_1_mol_per_L_of_etchant": {"ωB97M-V": 7.3, "PBE0-D3(BJ)": 6.1, "r²SCAN-D4": 7.9, "LC-ωPBE-D3(BJ)": 5.8, "ωB97M-V in C-PCM": 7.5}, "log10_of_the_dilute_rate_constant_from_the_separate_reactants_by_ωB97M-V_L_per_mol_s": 7.3}, {"celsius": 80, "barrier_by_ωB97M-V_kJ_per_mol": 42.9, "log10_of_the_rate_per_second_with_1_mol_per_L_of_etchant": {"ωB97M-V": 6.5, "PBE0-D3(BJ)": 5.5, "r²SCAN-D4": 7.0, "LC-ωPBE-D3(BJ)": 5.3, "ωB97M-V in C-PCM": 6.7}}], "net_reaction": {"about": "That bond's reaction with the neutral reagent, between separate molecules in the continuum with no explicit water, each at 1 mol/L but for water, which is pure. Against eight measured equilibria, ωB97M-V's net reactions are 28 kJ/mol (109%) too favourable for the four in which HF replaces a borate's OH, and 6 (47%) off on average for the rest. Against the NBS tables (Wagman et al., J. Phys. Chem. Ref. Data 11, Suppl. 2, 1982), ωB97M-V in SMD hydrates a lone HF 14 kJ/mol (43%) too weakly, and a water 4 kJ/mol (16%) too strongly, which by itself makes the side with HF too high.", "smiles": "F + O[Si]12O[SiH]3O[SiH](O[SiH](O3)O1)O2 >> O[SiH]1O[SiH]2O[SiH](O1)O[Si](O)(F)O2", "free_energy_at_25_C_kJ_per_mol": {"ωB97M-V": -76.9, "PBE0-D3(BJ)": -79.7, "r²SCAN-D4": -86.2, "LC-ωPBE-D3(BJ)": -74.6, "CCSD(T)": -81.4, "ωB97M-V in C-PCM": -75.8}, "energy_without_thermal_terms_by_ωB97M-V_kJ_per_mol": -108.0}, "starts_in_the_search": 10045, "series": ["SiOH with three bridges to a siloxane cage, in which what changes is the cage", "SiR with three bridges to the cage Si₄O₆, in which what changes is the group R on the centre", "Si(OH)–O at a corner of the cage Si₄O₆, whose other corners bear H with each etchant"], "structures_ang": {"the separate cluster": ["O -0.024 -1.476 2.688", "Si -0.026 -0.721 1.277", "O 0.973 0.590 1.333", "Si 1.116 1.520 -0.035", "O 1.568 0.453 -1.224", "Si 0.613 -0.879 -1.489", "O -0.903 -0.265 -1.765", "Si -1.562 0.739 -0.619", "O -0.441 1.946 -0.420", "O -1.494 -0.132 0.792", "O 0.506 -1.619 -0.007", "H -0.549 -2.275 2.850", "H 2.018 2.651 0.117", "H 1.099 -1.751 -2.548", "H -2.894 1.219 -0.951"], "the reactants' complex": ["O -1.894 1.470 0.786", "Si -0.822 0.361 1.126", "O 0.766 0.838 1.018", "Si 1.961 -0.243 1.382", "O 1.599 -0.781 2.911", "Si 0.084 -1.406 3.175", "O -0.064 -2.624 2.055", "Si 0.164 -2.243 0.457", "O 1.669 -1.546 0.393", "O -0.891 -1.000 0.162", "O -0.964 -0.229 2.669", "F -2.045 2.313 -1.472", "O 1.206 0.313 -2.745", "O -1.536 -0.054 -2.575", "O 0.551 2.946 -1.856", "H -1.983 1.865 -0.193", "H 3.308 0.293 1.257", "H -0.139 -1.842 4.545", "H 0.006 -3.375 -0.444", "H 1.604 -0.265 -2.076", "H 0.239 0.109 -2.714", "H -1.525 -0.596 -1.767", "H -1.783 0.848 -2.244", "H -0.409 2.775 -1.714", "H 0.899 2.073 -2.134"], "saddle 1": ["O -1.530 1.963 -1.663", "Si -0.778 1.374 -0.358", "O -1.145 -0.135 0.227", "Si -0.600 -0.590 1.715", "O -1.229 0.538 2.764", "Si -0.917 2.135 2.425", "O 0.743 2.242 2.398", "Si 1.534 1.256 1.318", "O 1.030 -0.276 1.706", "O 0.853 1.595 -0.146", "O -1.395 2.353 0.868", "F 0.007 0.072 -2.236", "O 0.700 -3.051 -0.354", "O 2.259 -0.942 -1.398", "O -1.286 -2.188 -2.194", "H -1.230 1.463 -2.448", "H -0.943 -1.952 2.093", "H -1.531 3.053 3.375", "H 2.981 1.417 1.347", "H -0.069 -2.867 -0.936", "H 1.342 -2.359 -0.627", "H 1.432 -0.507 -1.747", "H 2.721 -1.270 -2.183", "H -2.119 -2.022 -1.729", "H -0.829 -1.301 -2.218"], "intermediate 1": ["O 1.427 -1.521 0.588", "Si 1.164 0.076 0.160", "O -0.178 0.105 1.411", "Si -1.082 1.400 1.785", "O -0.017 2.625 2.164", "Si 1.192 2.860 1.053", "O 0.397 3.161 -0.379", "Si -0.722 2.052 -0.913", "O -1.783 1.887 0.350", "O 0.084 0.629 -1.045", "O 1.931 1.414 0.853", "F 2.390 -0.110 -0.991", "O -1.137 -1.752 -2.140", "O 1.116 -3.301 -1.525", "O -2.058 -1.932 0.552", "H 0.850 -1.817 1.307", "H -2.076 1.195 2.834", "H 2.099 3.939 1.427", "H -1.376 2.465 -2.150", "H -0.375 -2.365 -2.026", "H -1.838 -1.936 -0.406", "H 0.876 -4.170 -1.167", "H 1.302 -2.744 -0.735", "H -0.760 -0.875 -1.930", "H -1.428 -1.283 0.923"], "saddle 2": ["O -0.902 -2.014 -0.354", "Si -1.545 -0.514 -0.458", "O -2.069 0.356 0.858", "Si -1.892 1.978 1.059", "O -2.116 2.630 -0.455", "Si -1.110 2.122 -1.678", "O 0.418 2.393 -1.118", "Si 0.812 1.647 0.330", "O -0.307 2.258 1.416", "O 0.489 0.082 0.153", "O -1.320 0.494 -1.761", "F -3.029 -1.087 -0.914", "O 2.218 -1.175 -1.523", "O 2.325 -3.196 0.460", "O 1.181 -1.395 2.323", "H 0.028 -2.065 -0.090", "H -2.805 2.529 2.052", "H -1.377 2.794 -2.945", "H 2.169 2.014 0.737", "H 1.721 -1.419 -2.318", "H 1.571 -0.671 -0.963", "H 2.345 -2.574 -0.299", "H 1.947 -2.655 1.187", "H 0.886 -0.815 1.573", "H 0.360 -1.715 2.727"], "the products' complex": ["O 1.824 -1.085 -0.412", "Si 0.639 -1.558 0.696", "O -0.415 -2.094 -0.649", "Si -1.714 -1.425 -1.321", "O -2.662 -0.850 -0.076", "Si -1.878 0.256 0.876", "O -1.625 1.561 -0.102", "Si -1.259 1.536 -1.718", "O -1.301 -0.055 -2.162", "O 0.182 2.220 -1.997", "O -0.446 -0.401 1.263", "F 1.734 -1.066 1.944", "O 0.612 -3.079 1.386", "O 1.849 1.659 2.312", "O 2.241 1.630 -0.461", "H 1.564 -1.287 -1.323", "H -2.459 -2.342 -2.184", "H -2.657 0.637 2.051", "H -2.264 2.284 -2.480", "H 2.198 0.645 -0.479", "H 2.092 1.834 0.491", "H 0.048 -3.692 0.893", "H 0.972 1.975 2.580", "H 1.757 0.683 2.271", "H 0.966 2.015 -1.399"]}, "run_times": ["search by a learned potential (OrbMol-v2) plus a model of solvation (25 atoms): 942 s on 32 vCPUs (AMD EPYC).", "convergence of saddles, with the descents to their ends, by B3LYP-D4 in C-PCM water, in PySCF, 2 runs (25 atoms): 651 to 954 s each on 16 vCPUs (AMD EPYC, Intel Xeon).", "relaxation of the lowest candidates by B3LYP-D4 in C-PCM water, in PySCF, 3 runs (25 atoms): 500 to 553 s each on 16 vCPUs (AMD EPYC, Intel Xeon).", "vibrations by B3LYP-D4 in C-PCM water, in PySCF, 5 runs (25 atoms): 512 to 1,658 s each on 32 vCPUs (AMD EPYC, Intel Xeon).", "search by a learned potential (OrbMol-v2) plus a model of solvation, 3 runs (10 to 17 atoms): 115 to 211 s each on 16 vCPUs (AMD EPYC, Intel Xeon).", "relaxation of the lowest candidates by B3LYP-D4 in C-PCM water, in PySCF, 2 runs (15 to 17 atoms): 135 to 243 s each on 8 vCPUs (AMD EPYC).", "vibrations by B3LYP-D4 in C-PCM water, in PySCF, 2 runs (15 to 17 atoms): 245 to 376 s each on 16 vCPUs (AMD EPYC).", "relaxation of the lowest candidates by B3LYP-D4 in C-PCM water, in PySCF, 2 runs (2 to 10 atoms): 12 to 149 s each on 4 vCPUs (AMD EPYC, Intel Xeon).", "vibrations by B3LYP-D4 in C-PCM water, in PySCF, 2 runs (2 to 10 atoms): 7 to 75 s each on 4 vCPUs (AMD EPYC, Intel Xeon).", "search by a learned potential (OrbMol-v2) plus a model of solvation (2 atoms): 11 s on 4 vCPUs (AMD EPYC).", "def2-TZVPD single points in PySCF, in four functionals in SMD water, and in ωB97M-V also in C-PCM and a vacuum, 5 runs (25 atoms): 660 to 843 s each on 8 vCPUs (AMD EPYC).", "def2-TZVPD single points in PySCF, in four functionals in SMD water, and in ωB97M-V also in C-PCM and a vacuum, 4 runs (2 to 17 atoms): 11 to 561 s each on 4 vCPUs (AMD EPYC, Intel Xeon)."]}